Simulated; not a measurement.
{"formula": "SrRuO3", "space_group": "R-3c", "property": "orbital make-up of the electronic states", "method": {"name": "r²SCAN, with Löwdin's projections of the states", "program": "our DFT code", "known_error": "In our tests on 61 crystals, our DFT code and VASP agreed within 0.05 eV on a centre and 1 point on a share nine times in ten, but another choice of orbitals often changes a share by 10 to 60% of itself, and typically moves a centre by 0.1 eV, or by 0.3 for an early metal's d and 0.7 for a metal's p."}, "notes": ["Our DFT code projects the states on free atoms' orbitals, made orthogonal by Löwdin's method, and our own script averages over energy, so counts and shares are approximate.", "A shell's centre is the mean energy of the middle 80% of its filled states, over all its element's atoms, and its marks are the means around their 10% and 90% points. Its count includes its share of the bonds, so a formally empty shell has one too.", "What a shell has below the lowest energy that is counted, as in the 2s bands of N, O and F, is left out, so its count can be short.", "Energies are from the Fermi level, and states are counted down to −12 eV. A shell may have gaps between its marks, so its centre is a mean and needn't be a level. Weight in a distant band can pull a mark far out, and the centre too.", "Densities of states are of both spins, and are converged to about 5%, except beside narrow peaks and in dips. Those at the Fermi level are averaged over about 0.1 eV, so beside a steep edge they take in its tail.", "The rest of the states lies in shells that aren't named, such as most elements' outer s, or in no orbital, as between the atoms. Most metals' empty p shells aren't projected on, so their neighbours' counts and shares take in part of that weight.", "The empty d shell of Sr is projected on for the shares, and not for the counts.", "The d shell of Sr is wide enough to take in part of the neighbours' states, so its weight at the Fermi level can be too high.", "The remaining notes are on the crystal's structure and ground state.", "Without a U, r²SCAN can turn an insulating oxide or halide with moments into a metal.", "r²SCAN can give a metal moments that are too large, or that the real one lacks, and can choose the wrong order."], "caution": "The crystal's structure or ground state is in some doubt; see the notes after the results.", "structure": {"cell": {"a": 5.598, "c": 13.414}, "sites": [["Sr", "6a", 0, 0, 0.25], ["Ru", "6b", 0, 0, 0], ["O", "18e", 0.447, 0, 0.25]], "relaxed_in": "r²SCAN", "starting_structure": "a calculated one from the Open Quantum Materials Database"}, "values": {"filled_shells": {"Ru 4d": {"electrons_per_atom": 5.9, "centre_eV": -4.17, "lower_mark_eV": -7.4, "upper_mark_eV": -0.7}, "O 2p": {"electrons_per_atom": 5.0, "centre_eV": -4.47, "lower_mark_eV": -7.1, "upper_mark_eV": -1.9}}, "states_at_the_fermi_level_per_eV_per_atom": 0.23, "mean_states_per_eV_per_atom_in_ranges_from_the_fermi_level": {"−1.5 to 0 eV": 0.4, "−0.3 to 0 eV": 0.2, "0 to 0.3 eV": 0.29, "0 to 1.5 eV": 0.35}, "shares_at_the_fermi_level_percent": {"Ru 4d": 66, "O 2p": 30, "Sr 4d": 2, "the rest": 2}, "states_at_the_fermi_level_per_eV_per_atom_of_its_element": {"Sr 4d": 0.022, "Ru 4d": 0.74, "O 2p": 0.11}}, "ground_state": {"method": "r²SCAN", "program": "our DFT code", "energy_above_hull_meV_per_atom": 0, "magnetic_order": "ferromagnetic"}, "notes_on_the_results": {"notes": ["Within 1.5 eV of the Fermi level the density of states, per eV and atom and averaged over about 0.1 eV, is highest (0.66) at −0.85 eV. It stays above half of that from −1.43 to −0.58 eV. Within 1.5 eV of the Fermi level it is lowest (0.14) at +1.25 eV.", "The remaining notes are on the crystal's structure and ground state.", "The Ru ions lie on a symmetry axis and, by a rough count from the net moment, may have their d level partly filled, and no run started from a Jahn–Teller distortion that alternates from ion to ion. So r²SCAN could have missed a gap that needs such a distortion, or an order of the orbitals or charges.", "The ground state leaves out spin–orbit coupling, which is strong on Ru, and can change or remove the moments, and with them the order and any gap."]}, "run_times": {"this_property": ["Our DFT code, r²SCAN single point with density of states, 2 runs (10 atoms, 8×8×8 k-mesh, 15×15×15 k-mesh for the density of states, spin-polarised): 27 to 28 s each on 16 vCPUs (AMD EPYC).", "Of these, the runs added for the analysis of the shells (methods run: r²SCAN) used 7.2 vCPU-minutes.", "Of these, the runs added for the analysis of the Fermi level (methods run: r²SCAN) used 7.5 vCPU-minutes.", "A calculation may also rest on runs that weren't added for it."]}}